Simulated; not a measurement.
{"formula": "GdNiSn", "space_group": "Pnma", "property": "Bader charges", "method": {"name": "r²SCAN, with Bader's analysis of the density", "program": "our DFT code", "known_error": "In our tests on over 100 crystals, our DFT code's and VASP's mean charges of an element differed by 0.01 e in the median, and by about 0.3 e at most, in perchlorates, where our DFT code's match a calculation with all the electrons."}, "notes": ["A Bader charge is not an oxidation state: in a salt it's usually smaller, and in an alloy it also counts how the atoms share the space.", "Our own script averages the atoms' charges, and gives any maximum of the density on a bond between two like atoms of a non-metal or metalloid to those atoms.", "Electrons between the atoms, as in an electride, count as an atom's unless the density has a maximum there.", "The values leave out spin–orbit coupling.", "The remaining notes are on the crystal's structure and ground state.", "r²SCAN can choose the wrong magnetic order in a metal."], "caution": "The crystal's structure or ground state is in some doubt; see the notes after the results.", "values": {"mean_charges_e": {"Gd": 1.48, "Ni": -0.81, "Sn": -0.67}, "mean_basin_volumes_Å3": {"Gd": 18.3, "Ni": 18.3, "Sn": 25.4}}, "structure": {"cell": {"a": 7.243, "b": 4.476, "c": 7.641}, "sites": [["Gd", "4c", -0.0157, 0.25, 0.1994], ["Ni", "4c", 0.1975, 0.25, 0.5856], ["Sn", "4c", 0.3137, 0.25, 0.9129]], "relaxed_in": "r²SCAN", "starting_structure": "a measured one from the Crystallography Open Database"}, "ground_state": {"method": "r²SCAN", "program": "our DFT code", "energy_above_hull_meV_per_atom": 0, "magnetic_order": "antiferromagnetic"}, "notes_on_the_results": {"notes": ["The remaining notes are on the crystal's structure and ground state.", "Learned potentials relaxed some other structures of this formula and put them higher, and DFT didn't calculate them, so one may still be lower."]}, "run_times": {"this_property": ["Our DFT code, r²SCAN single point with Bader charges (24 atoms, 192 k-points, spin-polarised): 2.9 min on 16 vCPUs (AMD EPYC)."]}}